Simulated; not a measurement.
{"formula": "VFeRuAl", "space_group": "F-43m", "property": "electronic permittivity and Born charges", "method": {"name": "HSE06 perturbation theory, with the ions held, on the structure from r²SCAN", "program": "dft", "known_error": "In our tests of HSE06 on 19 crystals without moments, the electronic permittivity was typically 2% from the measured one, and at worst 35% too low."}, "notes": ["HSE06, or a U, can also open a gap in a crystal that is really a metal, and an insulator's response then doesn't apply to it.", "The indices and the reflectance, at normal incidence, hold well below the gap and above the vibrations, and the polarisability is by Clausius and Mossotti's relation.", "The structure's stability wasn't tested in HSE06.", "The remaining notes are on the crystal's structure and ground state.", "r²SCAN puts the magnetic metals Cr, Fe and Co too low in energy beside many of their compounds, so one that has been made can seem unstable, most of all where that element is among its competing phases."], "caution": "Some of these results are doubtful; see the notes after them.", "structure": {"cell": {"a": 5.827}, "sites": [["V", "4a", 0, 0, 0], ["Fe", "4c", 0.25, 0.25, 0.25], ["Ru", "4d", 0.75, 0.75, 0.75], ["Al", "4b", 0.5, 0.5, 0.5]], "relaxed_in": "r²SCAN", "starting_structure": "a calculated one from the Open Quantum Materials Database"}, "values": {"electronic_permittivity": 25.2, "refractive_index": 5.02, "principal_refractive_indices": [5.024, 5.024, 5.024], "birefringence": 0.0, "reflectance_below_the_gap": 0.446, "electronic_polarisability_Å3_per_formula_unit": 10.5, "electronic_permittivity_tensor": [[25.2, 0, 0], [0, 25.2, 0], [0, 0, 25.2]], "born_charges_e": [{"site": "V", "mean": 7.61}, {"site": "Fe", "mean": -4.16}, {"site": "Ru", "mean": -6.42}, {"site": "Al", "mean": 2.97}]}, "ground_state": {"method": "r²SCAN", "program": "dft", "energy_above_hull_meV_per_atom": 30, "magnetic_order": "none"}, "notes_on_the_results": {"notes": ["The crystal has no gap in r²SCAN, and a separate run found one of 0.76 eV in HSE06. In our tests on eight semiconductors of Ru or Ir, HSE06's gaps were 0.3 eV wider than measured on average, and r²SCAN's were the nearer in six.", "Where the gap without exact exchange is narrow or closed, as it is here, HSE06's electronic permittivity can be far off.", "The remaining notes are on the crystal's structure and ground state.", "The ground state's bands, in r²SCAN, touch or overlap only slightly, and that functional can close a real gap."]}, "run_times": {"this_property": ["HSE06 single point (4 atoms, 6×6×6 k-mesh): 12 s on 16 vCPUs (Intel Xeon).", "HSE06 DFPT permittivity and Born charges with their ground state (4 atoms, 6×6×6 k-mesh, 6×6×6 k-mesh for the field's response in a reduced basis, 10×10×10 k-mesh for the sum of the electric susceptibility, 3×3×3 k-mesh for the exact exchange in that response): 82 s on 16 vCPUs (Intel Xeon).", "Together these used 25 vCPU-minutes."]}}